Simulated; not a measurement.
{"formula": "Sr3SnCl8", "space_group": "I4/mmm", "property": "spin–orbit splittings at the band edges", "method": {"name": "r²SCAN with spin–orbit coupling", "program": "dft", "known_error": "In our tests on 11 semiconductors with no atom heavier than tellurium, r²SCAN's split-off energies were typically 5% under the measured ones (in Carrier and Wei, arXiv:cond-mat/0403409), while its gaps are usually too narrow, and its spin splittings have had only one test against measurement (Sakano et al., arXiv:1205.3005)."}, "notes": ["The bands, and so the gap, were made self-consistent with spin–orbit coupling, with no atom moved.", "The crystal has an inversion, which with time reversal keeps every level twofold, so no band's spins are split.", "Coordinates of k are in the reciprocal axes of the conventional cell.", "The remaining notes are on the crystal's structure and ground state.", "The gap of a halide in r²SCAN+rVV10 is typically 25 to 35% too narrow, by our tests.", "With spin–orbit coupling a gap in r²SCAN+rVV10 is usually too narrow, so it needn't be nearer the real one than the gap without."], "values": {"r²SCAN_gap_without_the_coupling_eV": 4.06, "r²SCAN_gap_with_the_coupling_eV": 3.94, "valence_top_at": "zone-boundary point k = (0.5, 0.5, 0.5)", "conduction_bottom_at": "near k = (0, 0, 0.58)", "valence_spin_splitting_meV": 0, "valence_spin_splitting_coefficient_α_eV_Å": 0, "conduction_spin_splitting_meV": 0, "conduction_spin_splitting_coefficient_α_eV_Å": 0}, "structure": {"cell": {"a": 6.927, "c": 13.853}, "sites": [["Sr", "2a", 0, 0, 0], ["Sr", "4d", 0, 0.5, 0.25], ["Sn", "2b", 0, 0, 0.5], ["Cl", "16m", 0.2487, 0.2487, 0.3756]], "relaxed_in": "r²SCAN+rVV10", "starting_structure": "a calculated one, made by putting other elements into a structure from the Materials Project or the Crystallography Open Database and relaxing it with the learned potential PET-OMat"}, "ground_state": {"method": "r²SCAN+rVV10", "program": "dft", "energy_above_hull_meV_per_atom": 25, "magnetic_order": "none"}, "notes_on_the_results": {"notes": ["Without the coupling, neither edge is a threefold level that lies clear of the other bands, so no split-off energy is given."]}, "run_times": {"this_property": ["r²SCAN single point, 2 runs (12 atoms): 5 s (32 k-points) and 7 s (147 k-points) on 4 vCPUs (AMD EPYC).", "r²SCAN single point with band energies, 2 runs (12 atoms, 32 k-points): 9 s (bands at 42 k-points) and 9 s (bands at 54 k-points) on 4 vCPUs (AMD EPYC).", "r²SCAN+SOC single point with band energies (12 atoms, 32 k-points, with a search for the band edges over many further k-points): 11 s on 16 vCPUs (Intel Xeon).", "Together these used 4.9 vCPU-minutes."]}}